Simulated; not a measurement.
{"material": "amorphous SiO₂/largely crystalline HfO₂ with an oxide layer of 50% La and 50% Mo", "family": "dipole layers between amorphous silica and largely crystalline hafnia", "design": {"dopant": "La", "codopant": "Mo", "share": 50}, "added_cations_1e14_per_cm2": {"La": 3.63, "Mo": 3.63}, "method": "Learned potentials made this structure. NEP89 quenched the two films, and PET-MAD relaxed them, and then, with every mass set to 25 u, melted the middle of the stack at 5000 K, held it at 3200 K for 4.5 ps, cooled it to 1400 K in 9 ps and then to 100 K, and relaxed it. r²SCAN at 500 eV (PAW, Γ point, dipole correction) then relaxed it for up to 12 steps, towards 0.12 eV/Å. Atoms tagged 0 stayed where the potentials put them, and those tagged 2 moved as one body. The undoped stacks' and crystalline oxides' values were calculated beforehand in the DFT code, with the same PAW files. A threshold shift is the vacuum step of a blank, which is the same stack with a layer of HfO₂, less this stack's.", "check_against_measurements": "This method missed its check: for six elements, differences between mean shifts were 0.32 V off, where 0.25 was allowed and predicting no change gives 0.44. That supports a large change's direction, and not its size. The other quantities are unchecked. No measured shift was compared for Mo.", "limits": "There is no silicon channel, gate metal or fixed charge, and the layer was put at the interface by hand. The potentials have no explicit long-range electrostatics. PET-MAD's energies favour large dipoles more than r²SCAN's do, so it probably exaggerates differences between layers. The slab's free faces can set its gap. The melt's height is fixed by an assumed volume for each oxide, which the added thickness mostly repeats.", "note": "This is one small glass. Its step scatters from glass to glass by 0.6 to 1.2 V, depending on the layer, so only the mean of many is a prediction. A state's shares are as the DFT code divides it among the atoms, and another division would give other shares.", "zero_of_the_shifts": "The blank only adds HfO₂ to HfO₂, which should shift nothing, yet its vacuum step lies 0.26 ± 0.05 V from that of the stack with no layer, for an unknown cause. So the zero of these shifts is unsure by about that much, and those from the blank were mostly more negative than the measured ones.", "threshold_shift_of_all_cells_V": {"mean": -0.446, "standard_error": 0.066, "cells": 127, "mean_from_the_stack_with_no_layer": -0.179}, "r2SCAN": {"vacuum_step_hafnia_less_silica_eV": -0.26, "slab_gap_eV": 3.029, "highest_filled_state_shares": {"O": 0.96, "Si": 0.0, "Hf": 0.04, "La": 0.0, "Mo": 0.0}, "lowest_empty_state_shares": {"O": 0.36, "Si": 0.0, "Hf": 0.03, "La": 0.04, "Mo": 0.57}, "threshold_shift_V": -1.435, "largest_force_left_eV_per_angstrom": 0.094, "dopants": {"La": {"effective_coordination_number": 5.18, "oxygen_bond_angstrom": 2.437, "share_of_its_oxygens_on_Si": 0.22, "share_of_its_oxygens_on_Hf": 0.26}, "Mo": {"effective_coordination_number": 4.15, "oxygen_bond_angstrom": 1.787, "share_of_its_oxygens_on_Si": 0.0, "share_of_its_oxygens_on_Hf": 0.29}}, "Si_O_Si_bridges": 47, "oxygens_on_one_Si": 2, "O_O_bonds": 0}, "structure_from_the_learned_potentials": {"cell_angstrom": [10.5, 10.5, 30.0], "elements": "O O O O O Si Si O O O O O O O Si O O Si O O O Si Si Si Si O O Si O O O Si O Si O O O O O O O Si O O O Si O Si O O Si Si O O Si O Si O O Si Si O O O Si O Si O O Si O Si O O O O Hf Hf O Hf Hf O O O O O O O O Hf O O Hf Hf O Hf O Hf Hf O O O Hf O Hf Hf O Hf O Hf O O O O Hf O Hf Hf O Hf O Hf O Hf O O O O O O O O O O O O O O O Hf Hf Hf O O La O O Mo O La O O O O O O Mo Mo La O O O Mo O O O O O La O", "tags": "00010000110000011110000101110100111110010010011010111110110100111001111021121221221111122221212221111121122211212212122211121112221211222121211211111111111111111111111111", "positions_angstrom": [[8.595, 2.858, 5.133], [7.49, 2.323, 7.444], [4.572, 2.184, 7.728], [4.227, 6.171, 12.071], [8.938, 7.068, 8.385], [7.246, 3.088, 6.034], [4.482, 1.883, 6.139], [7.182, 4.684, 6.317], [7.984, 5.944, 10.578], [4.952, 10.456, 9.167], [0.291, 10.341, 7.798], [3.583, 8.041, 5.681], [9.866, 8.601, 6.092], [5.073, 6.066, 6.246], [10.054, 2.414, 5.736], [7.384, 4.002, 12.079], [1.758, 5.415, 11.983], [4.997, 1.575, 9.184], [3.798, 2.031, 10.203], [5.875, 2.416, 5.455], [7.478, 7.368, 6.283], [3.532, 6.531, 6.285], [8.811, 2.454, 8.366], [4.474, 7.765, 11.744], [6.568, 6.095, 6.82], [8.582, 3.655, 9.449], [2.525, 9.919, 10.304], [3.878, 2.045, 11.808], [2.935, 6.519, 7.806], [3.384, 4.907, 9.896], [10.207, 0.818, 5.398], [3.209, 9.513, 6.269], [3.573, 3.609, 12.229], [10.096, 8.77, 11.574], [0.826, 9.583, 12.31], [2.887, 0.903, 12.421], [9.03, 1.144, 9.281], [2.65, 5.409, 5.472], [6.499, 6.269, 8.441], [6.371, 1.95, 9.991], [4.184, 0.282, 5.894], [2.167, 3.931, 6.013], [0.956, 5.677, 9.522], [8.343, 9.506, 7.91], [10.048, 2.59, 7.346], [7.656, 6.902, 9.371], [5.403, 1.916, 12.384], [9.527, 10.202, 8.808], [9.899, 4.558, 11.497], [0.786, 3.398, 5.309], [3.22, 5.023, 11.497], [2.361, 9.93, 11.91], [9.979, 9.36, 10.086], [4.29, 8.08, 10.15], [0.459, 5.733, 11.084], [2.064, 4.099, 7.647], [3.739, 9.411, 9.347], [3.415, 8.785, 12.522], [1.741, 9.798, 5.674], [8.358, 4.41, 10.878], [8.673, 8.107, 7.116], [3.147, 9.31, 7.871], [10.478, 7.208, 11.477], [5.974, 7.978, 12.319], [7.142, 8.858, 11.574], [3.262, 2.797, 5.608], [2.335, 5.307, 8.718], [7.234, 8.29, 10.06], [6.491, 10.306, 11.492], [6.779, 1.402, 11.524], [8.619, 8.85, 12.266], [0.245, 10.005, 6.208], [3.949, 2.72, 24.8], [5.059, 2.695, 21.201], [6.157, 8.206, 15.516], [1.507, 2.719, 24.861], [9.101, 1.099, 20.637], [2.656, 4.469, 24.435], [9.157, 7.968, 22.846], [2.256, 9.665, 18.476], [0.068, 6.218, 23.336], [9.197, 9.724, 24.796], [5.103, 6.227, 21.21], [4.042, 9.583, 17.62], [6.614, 2.399, 17.468], [5.098, 9.684, 21.135], [10.345, 4.465, 19.151], [9.197, 2.723, 24.799], [6.755, 2.721, 24.853], [2.656, 0.968, 24.434], [6.436, 0.971, 23.035], [10.424, 6.238, 21.174], [7.902, 4.47, 24.427], [3.719, 4.452, 20.681], [1.507, 9.717, 24.859], [0.07, 2.72, 23.33], [9.159, 0.977, 22.843], [1.155, 2.752, 19.243], [3.568, 0.994, 20.75], [7.925, 6.056, 20.612], [2.52, 2.754, 20.905], [2.316, 1.106, 19.043], [2.656, 7.967, 24.436], [2.457, 7.712, 19.012], [1.185, 6.162, 19.323], [5.318, 6.221, 23.326], [6.432, 4.471, 23.036], [7.903, 7.97, 24.428], [10.229, 7.746, 19.04], [6.234, 2.53, 19.477], [3.909, 0.971, 22.849], [6.939, 10.259, 17.384], [6.756, 6.221, 24.852], [3.949, 9.723, 24.806], [9.13, 7.898, 20.651], [3.908, 7.975, 22.849], [3.653, 7.894, 20.739], [7.906, 0.971, 24.426], [1.184, 0.97, 23.044], [0.072, 9.718, 23.329], [9.872, 9.748, 21.125], [9.221, 4.487, 20.763], [1.372, 2.762, 17.067], [5.318, 2.72, 23.327], [1.027, 6.076, 17.2], [7.412, 5.663, 14.614], [1.005, 9.541, 17.029], [1.182, 4.471, 23.049], [1.509, 6.218, 24.867], [3.952, 6.221, 24.803], [7.906, 3.04, 20.43], [6.757, 9.721, 24.854], [0.832, 2.41, 14.237], [2.591, 9.669, 20.643], [9.154, 4.477, 22.844], [3.905, 4.475, 22.846], [9.197, 6.22, 24.808], [10.387, 2.728, 21.181], [1.184, 7.965, 23.047], [5.935, 9.733, 19.159], [5.318, 9.722, 23.33], [6.313, 6.322, 19.505], [7.546, 8.424, 19.517], [6.434, 7.972, 23.037], [3.818, 9.156, 15.46], [5.406, 4.476, 19.309], [7.304, 0.651, 19.908], [6.918, 1.187, 16.119], [10.101, 1.264, 18.973], [9.106, 3.051, 13.787], [2.566, 6.156, 20.962], [3.464, 3.352, 15.042], [7.081, 6.252, 17.571], [9.507, 7.663, 15.871], [4.975, 5.736, 15.677], [5.055, 7.839, 19.219], [0.463, 6.636, 15.623], [2.083, 2.342, 15.494], [5.577, 4.089, 13.907], [1.829, 7.52, 14.897], [2.684, 0.688, 15.479], [2.427, 4.463, 19.084], [6.525, 6.528, 15.873], [4.887, 1.039, 19.218], [8.608, 0.808, 15.657], [8.201, 1.613, 12.182], [5.583, 0.512, 15.195], [10.455, 5.23, 14.686], [9.333, 9.48, 17.424], [7.067, 2.779, 14.903]]}, "structure_after_r2SCAN": {"cell_angstrom": [10.5, 10.5, 30.0], "elements": "O O O O O Si Si O O O O O O O Si O O Si O O O Si Si Si Si O O Si O O O Si O Si O O O O O O O Si O O O Si O Si O O Si Si O O Si O Si O O Si Si O O O Si O Si O O Si O Si O O O O Hf Hf O Hf Hf O O O O O O O O Hf O O Hf Hf O Hf O Hf Hf O O O Hf O Hf Hf O Hf O Hf O O O O Hf O Hf Hf O Hf O Hf O Hf O O O O O O O O O O O O O O O Hf Hf Hf O O La O O Mo O La O O O O O O Mo Mo La O O O Mo O O O O O La O", "tags": "00010000110000011110000101110100111110010010011010111110110100111001111021121221221111122221212221111121122211212212122211121112221211222121211211111111111111111111111111", "positions_angstrom": [[8.595, 2.858, 5.133], [7.49, 2.323, 7.444], [4.572, 2.184, 7.728], [4.269, 6.218, 12.02], [8.938, 7.068, 8.385], [7.246, 3.088, 6.034], [4.482, 1.883, 6.139], [7.182, 4.684, 6.317], [8.012, 5.934, 10.58], [4.991, 10.461, 9.14], [0.291, 10.341, 7.798], [3.583, 8.041, 5.681], [9.866, 8.601, 6.092], [5.073, 6.066, 6.246], [10.054, 2.414, 5.736], [7.326, 3.92, 11.956], [1.805, 5.362, 11.954], [5.042, 1.58, 9.174], [3.857, 2.045, 10.19], [5.875, 2.416, 5.455], [7.478, 7.368, 6.283], [3.532, 6.531, 6.285], [8.811, 2.454, 8.366], [4.521, 7.8, 11.704], [6.568, 6.095, 6.82], [8.626, 3.682, 9.408], [2.568, 9.939, 10.298], [3.968, 2.067, 11.792], [2.935, 6.519, 7.806], [3.408, 4.913, 9.873], [10.207, 0.818, 5.398], [3.209, 9.513, 6.269], [3.714, 3.64, 12.202], [10.156, 8.767, 11.569], [0.886, 9.589, 12.294], [2.932, 0.955, 12.378], [9.032, 1.144, 9.272], [2.65, 5.409, 5.472], [6.499, 6.269, 8.441], [6.428, 1.966, 9.945], [4.184, 0.282, 5.894], [2.167, 3.931, 6.013], [0.956, 5.665, 9.514], [8.343, 9.506, 7.91], [10.048, 2.59, 7.346], [7.663, 6.89, 9.379], [5.49, 1.869, 12.352], [9.527, 10.202, 8.808], [9.91, 4.555, 11.495], [0.786, 3.398, 5.309], [3.291, 5.034, 11.482], [2.421, 9.967, 11.91], [9.993, 9.362, 10.082], [4.336, 8.094, 10.111], [0.496, 5.714, 11.089], [2.064, 4.099, 7.647], [3.77, 9.43, 9.335], [3.487, 8.827, 12.488], [1.741, 9.798, 5.674], [8.374, 4.39, 10.859], [8.673, 8.107, 7.116], [3.147, 9.31, 7.871], [10.557, 7.208, 11.467], [6.004, 8.044, 12.327], [7.21, 8.881, 11.575], [3.262, 2.797, 5.608], [2.335, 5.307, 8.718], [7.256, 8.275, 10.072], [6.628, 10.346, 11.436], [6.898, 1.449, 11.479], [8.683, 8.823, 12.273], [0.245, 10.005, 6.208], [4.535, 2.384, 24.662], [5.642, 2.361, 21.062], [6.955, 8.022, 15.323], [2.093, 2.384, 24.722], [9.671, 0.77, 20.517], [3.242, 4.133, 24.297], [9.743, 7.633, 22.708], [2.739, 9.305, 18.369], [0.654, 5.882, 23.198], [9.783, 9.388, 24.658], [5.696, 5.908, 21.06], [4.483, 9.259, 17.447], [7.148, 2.129, 17.349], [5.684, 9.356, 20.998], [10.917, 4.119, 19.02], [9.783, 2.387, 24.661], [7.341, 2.385, 24.715], [3.242, 0.633, 24.296], [7.022, 0.635, 22.897], [11.006, 5.904, 21.026], [8.488, 4.134, 24.289], [4.304, 4.113, 20.54], [2.093, 9.381, 24.721], [0.656, 2.385, 23.192], [9.745, 0.641, 22.704], [1.728, 2.402, 19.157], [4.147, 0.645, 20.616], [8.51, 5.725, 20.413], [3.111, 2.421, 20.787], [2.864, 0.741, 18.956], [3.242, 7.632, 24.298], [3.038, 7.359, 18.884], [1.761, 5.818, 19.195], [5.904, 5.885, 23.188], [7.018, 4.135, 22.898], [8.489, 7.634, 24.29], [10.828, 7.452, 18.911], [6.811, 2.197, 19.357], [4.495, 0.635, 22.71], [7.417, 10.001, 17.234], [7.342, 5.886, 24.714], [4.535, 9.387, 24.668], [9.716, 7.568, 20.503], [4.494, 7.639, 22.711], [4.236, 7.55, 20.599], [8.492, 0.635, 24.288], [1.77, 0.634, 22.906], [0.658, 9.382, 23.191], [10.442, 9.416, 20.991], [9.792, 4.156, 20.627], [1.883, 2.33, 16.978], [5.904, 2.385, 23.189], [1.554, 5.75, 17.065], [7.922, 5.307, 14.463], [1.484, 9.238, 16.922], [1.768, 4.136, 22.911], [2.095, 5.882, 24.729], [4.538, 5.885, 24.665], [8.494, 2.7, 20.297], [7.343, 9.386, 24.716], [1.036, 2.14, 14.25], [3.174, 9.312, 20.531], [9.74, 4.141, 22.706], [4.491, 4.139, 22.708], [9.783, 5.884, 24.669], [10.978, 2.389, 21.036], [1.77, 7.629, 22.909], [6.524, 9.414, 19.053], [5.904, 9.386, 23.192], [6.876, 5.996, 19.346], [8.146, 8.123, 19.353], [7.02, 7.636, 22.899], [4.409, 8.869, 15.313], [5.986, 4.153, 19.169], [7.879, 0.325, 19.773], [7.352, 0.928, 15.982], [10.655, 0.902, 18.845], [9.355, 2.964, 13.782], [3.15, 5.807, 20.829], [3.774, 3.008, 14.892], [7.628, 5.973, 17.388], [10.011, 7.367, 15.763], [5.472, 5.767, 15.494], [5.633, 7.525, 19.061], [0.986, 6.36, 15.51], [2.421, 1.953, 15.344], [5.793, 3.927, 13.903], [2.352, 7.224, 14.776], [3.03, 0.307, 15.193], [3.0, 4.112, 18.949], [7.14, 6.329, 15.691], [5.454, 0.704, 19.077], [9.019, 0.639, 15.444], [8.354, 1.645, 12.079], [6.006, 0.222, 15.068], [10.935, 4.989, 14.55], [9.824, 9.209, 17.288], [7.322, 2.558, 14.791]]}, "run_times": ["melt and quench of 2 cells with the learned potential PET-MAD, 64 runs (170 atoms): 2,538 to 6,444 s each on 4 vCPUs (AMD EPYC, Intel Xeon).", "r²SCAN relaxation, 128 runs (170 atoms): 143 to 1,009 s each on 16 vCPUs (AMD EPYC, Intel Xeon).", "HSE06 single point, 4 runs (170 atoms): 505 to 1,265 s each on 16 vCPUs (AMD EPYC, Intel Xeon)."]}